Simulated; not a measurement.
{"material": "MgCl₂ on PtSe₂, parallel", "series": ["One layer on PtSe₂, parallel, on a common lattice: the upper layer changes", "MgCl₂ on one layer, parallel, on a common lattice: the lower layer changes"], "method": "Plane-wave PAW DFT in VASP, with static nuclei and a dipole correction, for a free-standing stack. It's relaxed in r²SCAN+rVV10 at 400 eV and 12×12 k-points, and again in each of rev-vdW-DF2, optB86b-vdW and LDA, on that method's own lattice. The layers are strained to one lattice, at which their tensions cancel, so there is no moiré. HSE06-D3(BJ) gives single points on the r²SCAN+rVV10 structures, at 350 eV and 9×9 k-points. Levels are generalised Kohn–Sham ones, on the mesh and the lines of symmetry, or for HSE06 on its mesh and at the main method's edges and valleys. Spin–orbit coupling is left out unless it's named, and starts with spin were tried in r²SCAN+rVV10. Each layer's type of structure is assumed, and it may never have been made in that form. The whole upper layer is shifted along the cell's long diagonal, and at each shift only its mean place in the plane is held. Each stacking keeps its symmetry, which in the hollows is threefold. Barriers and stresses are read from a Fourier series through those energies and slopes. Real bilayers switch by moving their walls, so the barrier gives no coercive field. The FFT grids are set by hand, so that compared runs share them, and VASP warns wherever one is under its accurate size.", "definitions": "In the eclipsed stacking the facing anions lie over each other, and the hollow ones are a third and two thirds of the cell's long diagonal from it. A stacking's letters are its planes' sites from the bottom, with capitals for the anions and a space between layers. Two layers are parallel if the sites run the same way from the first plane of each to its second. The binding energy is against the layers alone on the same lattice, per area of one interface, and a spacing is between the facing planes of atoms. The potential's step is the electrostatic potential in the vacuum above less that below, and so is positive where the dipole points up. An electron's vacuum level is that much higher below than above. The polarisation is the dipole per area, which is ε₀ times the step. The moved electrons are those that cross the middle of a gap as the layers are put together.", "known_errors": ["Against measurements, r²SCAN+rVV10's mean absolute error, as a share of their mean, is 16% for the steps of BN's and four dichalcogenides' parallel stacks of 2 to 6 layers (chiefly Wang et al., arXiv:2108.07659, and Cao et al., arXiv:2407.20303; 14 values, mostly too low; 18% in changes between like cases, with 13 of 16 the right way; mark met); 2.8% for a BN bilayer's steps up to 1.7 GPa (arXiv:2609.30491; 5 values, mostly too high; 13% in changes between like cases, with 10 of 10 the right way; mark met); 6% for the splittings at K between the layers of WSe₂ (2 values; 36% in changes between like cases, with 1 of 1 the right way; mark met); 7% for bilayers' shear modes (10 values, mostly too low; 29% in changes between like cases, with 4 of 4 the right way; mark met); 6% for their breathing modes (7 values, mostly too low; 48% in changes between like cases, with 5 of 5 the right way; mark met); 51% for a shear wall's width in WS₂ (Weston et al., arXiv:1911.12664, who don't define it; 1 value, too high; mark missed); 0.3% for hexagonal layers' lattice constants, against their bulk crystals' (11 values, mostly too high; 2.2% in changes between like cases, with 53 of 53 the right way; mark met); 1.6% for the distances between layers' middles, against their bulk crystals' (13 values, mostly too high; 3.4% in changes between like cases, with 67 of 67 the right way; mark met). The marks are our own, and were set beforehand.", "Barriers and binding energies weren't checked against measurements. In an early sample of these bilayers, the bridge's energy differs from the RPA's by 6% (40 cases, and 30% at worst) in r²SCAN+rVV10, and by 77% (40 cases, mostly above, and 124% at worst) in HSE06-D3(BJ). Neither the RPA nor HSE06-D3(BJ) has its own spacings, on which that energy depends steeply.", "The LDA has no long-range dispersion. Its binding energies in an early sample of bilayers differ from r²SCAN+rVV10's by 34% (144 cases, mostly below, and 50% at worst).", "In an early sample, Quantum ESPRESSO differs from VASP by 7% (47 cases, mostly below, and at worst −9.9 against +1.9 mV) in the step, and 11% (56 cases, mostly below, and 18% at worst) in the bridge's energy. Each such percentage is the sum of the differences' sizes over the sum of the values'. A later case can differ by more than the sample's worst.", "A Janus layer's own step differs between the codes through Quantum ESPRESSO's potentials, which were made for PBE. In one MoSSe layer its step is 11% under VASP's with PseudoDojo's and 5% over with SG15's, while harder potentials move VASP's by under 2%.", "Band edges and gaps weren't checked against measurements. These methods' gaps, HSE06's included, are usually under a free layer's quasiparticle gap."], "layers_from_the_bottom": [{"layer": "PtSe₂", "structure": "octahedral (T)", "r²SCAN+rVV10": {"own_lattice_constant_A": 3.687, "strain_percent": -0.7, "size_of_its_own_step_V": 0.0}}, {"layer": "MgCl₂", "structure": "octahedral (T)", "r²SCAN+rVV10": {"own_lattice_constant_A": 3.613, "strain_percent": 1.35, "size_of_its_own_step_V": 0.0}}], "symmetry": "The two hollow stackings aren't related by symmetry, so they can differ in energy, and their dipoles needn't be opposite.", "lattice_constant_A": {"r²SCAN+rVV10": 3.661, "rev-vdW-DF2": 3.684, "optB86b-vdW": 3.68, "LDA": 3.636}, "binding_energy_in_the_lower_hollow_meV_per_A2": {"r²SCAN+rVV10": 13.16, "LDA": 7.76}, "stackings": {"first hollow": {"sites": "AbC AbC", "spacing_A": {"r²SCAN+rVV10": 3.207, "rev-vdW-DF2": 3.145, "optB86b-vdW": 3.147, "LDA": 3.012}, "potential's_step_mV": {"r²SCAN+rVV10": 193.7, "rev-vdW-DF2": 227.6, "optB86b-vdW": 223.7, "LDA": 261.3, "HSE06-D3(BJ)": 165.8}, "upward_force_left_on_the_upper_layer_eV_per_A_per_cell": {"HSE06-D3(BJ)": -0.073}, "electrons_moved_up_1e12_per_cm2": {"r²SCAN+rVV10": [-4.77]}, "shear_mode_of_rigid_layers_per_cm": {"r²SCAN+rVV10": 16.9, "rev-vdW-DF2": 17.4, "optB86b-vdW": 17.6, "LDA": 18.4}, "breathing_mode_of_rigid_layers_per_cm": {"r²SCAN+rVV10": 32.5, "rev-vdW-DF2": 32.6, "optB86b-vdW": 33.0, "LDA": 32.4}, "gap_eV": {"r²SCAN+rVV10": 1.553, "rev-vdW-DF2": 1.285, "rev-vdW-DF2 with spin–orbit coupling": 1.096, "optB86b-vdW": 1.3, "LDA": 1.344, "HSE06": 1.904}, "valence_and_conduction_edges_against_the_vacuum_above_eV": {"r²SCAN+rVV10": [-5.705, -4.152], "rev-vdW-DF2": [-5.577, -4.292], "rev-vdW-DF2 with spin–orbit coupling": [-5.382, -4.286], "optB86b-vdW": [-5.532, -4.231], "LDA": [-5.564, -4.221], "HSE06": [-5.862, -3.958]}, "their_places": {"r²SCAN+rVV10": ["0.10 of the way from Γ to K, with 100% and 0% on the layers from the bottom", "0.44 of the way from Γ to M, with 99% and 1% on the layers from the bottom"], "rev-vdW-DF2 with spin–orbit coupling": ["Γ, with 100% and 0% on the layers from the bottom", "0.44 of the way from Γ to M, with 98% and 2% on the layers from the bottom"], "HSE06": ["Γ, with 100% and 0% on the layers from the bottom", "0.44 of the way from Γ to M, with 99% and 1% on the layers from the bottom"]}}, "second hollow": {"sites": "AbC BcA", "energy_over_the_first_hollow_meV_per_cell": {"r²SCAN+rVV10": -3.77, "rev-vdW-DF2": -1.09, "optB86b-vdW": -0.98, "LDA": -3.95, "HSE06-D3(BJ)": -0.19}, "spacing_A": {"r²SCAN+rVV10": 3.213, "rev-vdW-DF2": 3.175, "optB86b-vdW": 3.172, "LDA": 3.044}, "potential's_step_mV": {"r²SCAN+rVV10": 132.8, "rev-vdW-DF2": 153.5, "optB86b-vdW": 151.8, "LDA": 163.0, "HSE06-D3(BJ)": 109.0}, "upward_force_left_on_the_upper_layer_eV_per_A_per_cell": {"HSE06-D3(BJ)": -0.069}, "electrons_moved_up_1e12_per_cm2": {"r²SCAN+rVV10": [-3.38]}, "shear_mode_of_rigid_layers_per_cm": {"r²SCAN+rVV10": 17.6, "rev-vdW-DF2": 16.9, "optB86b-vdW": 17.2, "LDA": 18.2}, "breathing_mode_of_rigid_layers_per_cm": {"r²SCAN+rVV10": 34.6, "rev-vdW-DF2": 34.3, "optB86b-vdW": 34.8, "LDA": 35.3}, "gap_eV": {"r²SCAN+rVV10": 1.553, "rev-vdW-DF2": 1.281, "rev-vdW-DF2 with spin–orbit coupling": 1.093, "optB86b-vdW": 1.297, "LDA": 1.34, "HSE06": 1.904}, "valence_and_conduction_edges_against_the_vacuum_above_eV": {"r²SCAN+rVV10": [-5.762, -4.209], "rev-vdW-DF2": [-5.645, -4.364], "rev-vdW-DF2 with spin–orbit coupling": [-5.45, -4.357], "optB86b-vdW": [-5.598, -4.301], "LDA": [-5.655, -4.315], "HSE06": [-5.916, -4.012]}, "their_places": {"r²SCAN+rVV10": ["0.12 of the way from Γ to M, with 100% and 0% on the layers from the bottom", "0.44 of the way from Γ to M, with 99% and 1% on the layers from the bottom"], "rev-vdW-DF2 with spin–orbit coupling": ["Γ, with 100% and 0% on the layers from the bottom", "0.44 of the way from Γ to M, with 99% and 1% on the layers from the bottom"], "HSE06": ["Γ, with 100% and 0% on the layers from the bottom", "0.44 of the way from Γ to M, with 99% and 1% on the layers from the bottom"]}}, "bridge": {"sites": "midway between the hollows", "energy_over_the_first_hollow_meV_per_cell": {"r²SCAN+rVV10": 9.75, "LDA": 9.61, "HSE06-D3(BJ)": 18.05}, "spacing_A": {"r²SCAN+rVV10": 3.325, "LDA": 3.163}, "potential's_step_mV": {"r²SCAN+rVV10": 145.3, "LDA": 185.5, "HSE06-D3(BJ)": 124.3}, "upward_force_left_on_the_upper_layer_eV_per_A_per_cell": {"HSE06-D3(BJ)": -0.07}}, "eclipsed": {"sites": "AbC CaB", "energy_over_the_first_hollow_meV_per_cell": {"r²SCAN+rVV10": 52.88, "optB86b-vdW": 56.53, "LDA": 42.9, "HSE06-D3(BJ)": 85.42}, "spacing_A": {"r²SCAN+rVV10": 3.817, "rev-vdW-DF2": 3.746, "optB86b-vdW": 3.735, "LDA": 3.695}, "potential's_step_mV": {"r²SCAN+rVV10": 77.7, "rev-vdW-DF2": 110.3, "optB86b-vdW": 115.0, "LDA": 98.1, "HSE06-D3(BJ)": 75.4}, "upward_force_left_on_the_upper_layer_eV_per_A_per_cell": {"HSE06-D3(BJ)": -0.062}}}, "sliding_between_the_hollows": {"change_in_the_step_from_the_first_to_the_second_mV": {"r²SCAN+rVV10": -60.9, "rev-vdW-DF2": -74.1, "optB86b-vdW": -71.9, "LDA": -98.4, "HSE06-D3(BJ)": -56.8}, "half_the_change_in_polarisation_pC_per_m": {"r²SCAN+rVV10": 0.27, "rev-vdW-DF2": 0.328, "optB86b-vdW": 0.318, "LDA": 0.436, "HSE06-D3(BJ)": 0.251}, "methods_agree_on_that_change's_sign": "yes", "methods_agree_on_the_lower_hollow": "too small to tell in some", "barrier_from_the_lower_hollow_meV_per_cell": {"r²SCAN+rVV10": 13.64, "LDA": 13.74}, "barrier_from_the_lower_hollow_meV_per_A2": {"r²SCAN+rVV10": 1.175, "LDA": 1.2}, "barrier_from_the_higher_hollow_meV_per_cell": {"r²SCAN+rVV10": 9.87, "LDA": 9.79}, "largest_shear_stress_out_of_the_lower_hollow_MPa": {"r²SCAN+rVV10": 264.0, "optB86b-vdW": 244.0, "LDA": 268.0}}, "r²SCAN+rVV10_along_the_long_diagonal": {"shift_from_the_eclipsed_stacking_A": [0.0, 1.057, 2.114, 2.642, 3.171, 3.699, 4.228, 5.285], "energy_meV_per_cell": [52.88, 33.46, 0.0, 6.22, 9.75, 3.48, -3.77, 32.45], "spacing_A": [3.817, 3.57, 3.207, 3.27, 3.325, 3.267, 3.213, 3.564], "potential's_step_mV": [77.7, 112.5, 193.7, 173.7, 145.3, 134.3, 132.8, 103.9]}, "r²SCAN+rVV10_structure_in_the_second_hollow": {"cell_A": [[3.1708, -1.8307, 0.0], [3.1708, 1.8307, 0.0], [0.0, 0.0, 23.0]], "fractional_positions": {"Se": "0.0000 0.0000 0.3131; 0.6667 0.6667 0.4297", "Pt": "0.3333 0.3333 0.3714", "Cl": "0.3333 0.3333 0.5694; 0.0000 0.0000 0.6869", "Mg": "0.6667 0.6667 0.6281"}}, "run_times": ["r²SCAN+rVV10 relaxation in VASP, 15 runs (3 to 6 atoms): 46 to 543 s each on 8 vCPUs (AMD EPYC, Intel Xeon).", "r²SCAN+rVV10 relaxation in VASP, 6 runs (6 atoms): 333 to 549 s each on 16 vCPUs (AMD EPYC, Intel Xeon).", "r²SCAN+rVV10 single point and bands in VASP, 2 runs (6 atoms): 101 to 122 s each on 16 vCPUs (AMD EPYC).", "r²SCAN+rVV10 single points in VASP, 2 runs (6 atoms): 355 to 398 s each on 8 vCPUs (AMD EPYC, Intel Xeon).", "rev-vdW-DF2 relaxation in VASP, 18 runs (3 to 6 atoms): 26 to 418 s each on 8 vCPUs (AMD EPYC, Intel Xeon).", "rev-vdW-DF2 single point and bands in VASP, 2 runs (6 atoms): 56 to 81 s each on 8 vCPUs (AMD EPYC).", "rev-vdW-DF2 single point and bands with spin–orbit coupling in VASP, 2 runs (6 atoms): 230 to 320 s each on 16 vCPUs (AMD EPYC, Intel Xeon).", "rev-vdW-DF2 single points in VASP, 2 runs (6 atoms): 203 to 231 s each on 8 vCPUs (AMD EPYC).", "optB86b-vdW relaxation in VASP, 18 runs (3 to 6 atoms): 32 to 292 s each on 8 vCPUs (AMD EPYC, Intel Xeon).", "optB86b-vdW single point and bands in VASP, 2 runs (6 atoms): 137 to 166 s each on 8 vCPUs (AMD EPYC).", "optB86b-vdW single points in VASP, 2 runs (6 atoms): 223 to 227 s each on 8 vCPUs (AMD EPYC).", "LDA relaxation in VASP, 18 runs (3 to 6 atoms): 12 to 244 s each on 8 vCPUs (AMD EPYC, Intel Xeon).", "LDA single point and bands in VASP, 2 runs (6 atoms): 51 to 145 s each on 8 vCPUs (AMD EPYC).", "LDA single points in VASP, 2 runs (6 atoms): 106 to 132 s each on 8 vCPUs (AMD EPYC, Intel Xeon).", "HSE06-D3(BJ) single point in VASP, 4 runs (6 atoms): 434 to 3,425 s each on 32 vCPUs (AMD EPYC, Intel Xeon).", "r²SCAN+rVV10 single points with spin in VASP, 2 runs (6 atoms): 197 to 257 s each on 8 vCPUs (AMD EPYC).", "r²SCAN+rVV10 single points of the layers, together and alone, in VASP, 2 runs (6 atoms): 166 to 171 s each on 8 vCPUs (AMD EPYC)."]}